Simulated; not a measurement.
{"formula": "CaMg14Zr", "space_group": "P-6m2", "property": "relaxed structure and formation energy", "method": {"name": "r²SCAN", "program": "dft", "known_error": "On alloys and other crystals with few anions or none in our tests, it missed measured formation enthalpies by 0.05 eV per atom and volumes by 1.5% on average. Its competing phases and elements may have used any of our builds. Put on one zero, their energies agreed within 0.13 meV per atom in nine of ten, but about one magnetic run in fifty ended in another state."}, "notes": ["A learned potential took the relaxation's first steps, and DFT finished it. No distortion of lower symmetry was looked for, except any that an order of spins or orbitals brings, so the crystal may be unstable against one.", "The hull is built from a list of measured and predicted phases of these elements, in the same method. Most of those were relaxed by a learned potential and then loosely by DFT, which in a few left the potential's cell as it was.", "In our tests the cohesive energies of 22 transition metals missed by 0.4 eV per atom on average, and a compound carries its elements' errors in proportion.", "The states at the Fermi level are averaged over about 0.1 eV.", "A label such as Mg1 counts that element's sites, in the structure's order.", "The relaxed crystal is itself among the listed phases, one from the Materials Project."], "caution": "Some of these results are doubtful; see the notes after them.", "structure": {"cell": {"a": 6.515, "c": 10.268}, "sites": [["Ca", "1a", 0, 0, 0], ["Mg", "2h", "1/3", "2/3", 0.2476], ["Mg", "3j", 0.5041, 0.4959, 0], ["Mg", "3k", 0.5014, 0.4986, 0.5], ["Mg", "6n", 0.8331, 0.1669, 0.2583], ["Zr", "1b", 0, 0, 0.5]], "relaxed_in": "r²SCAN", "before_relaxation": {"source": "a calculated one from the Alexandria database", "space_group": "P-6m2", "cell": {"a": 6.537, "c": 10.307}, "sites": [["Ca", "1a", 0, 0, 0], ["Mg", "2h", "1/3", "2/3", 0.2469], ["Mg", "3j", 0.5044, 0.4956, 0], ["Mg", "3k", 0.5008, 0.4992, 0.5], ["Mg", "6n", 0.8332, 0.1668, 0.259], ["Zr", "1b", 0, 0, 0.5]]}}, "values": {"formation_energy_eV_per_atom": 0.038, "energy_above_hull_meV_per_atom": 65, "cohesive_energy_eV_per_atom": 1.95, "band_gap_eV": 0.0, "states_at_fermi_level_per_eV_per_atom": 0.53, "unenhanced_sommerfeld_coefficient_mJ_per_K2_per_mol_of_atoms": 1.25, "density_g_per_cm3": 2.07, "volume_Å3_per_atom": 23.59, "magnetic_order": "none", "dimensions_of_bonding": 3, "is_polar": false, "nearest_neighbours_Å": {"Mg–Mg": 3.11, "Mg–Zr": 3.12, "Ca–Mg": 3.25}, "neighbours": {"Ca": "12 Mg (6 at 3.25 and 6 at 3.26 Å) [anticuboctahedron]", "Mg1": "12 Mg (3 at 3.19, 3 at 3.21 and 6 at 3.26 Å) [anticuboctahedron]", "Mg2": "10 Mg at 3.18 to 3.34 Å and 2 Ca at 3.26 Å [anticuboctahedron]", "Mg3": "10 Mg at 3.11 to 3.28 Å and 2 Zr at 3.26 Å [anticuboctahedron]", "Mg4": "10 Mg at 3.11 to 3.26 Å, 1 Zr at 3.12 Å and 1 Ca at 3.25 Å [anticuboctahedron]", "Zr": "12 Mg (6 at 3.12 and 6 at 3.26 Å) [anticuboctahedron]"}, "lowest_mixture_of_other_formulas": [{"formula": "Mg", "share_of_atoms": 0.688}, {"formula": "CaMg2", "space_group": "P6_3/mmc", "share_of_atoms": 0.188, "formation_energy_eV_per_atom": -0.131, "structure_is_from": "the Materials Project"}, {"formula": "MgZr", "space_group": "P4/nmm", "share_of_atoms": 0.125, "formation_energy_eV_per_atom": -0.023, "structure_is_from": "OQMD"}], "energy_above_that_mixture_meV_per_atom": 65}, "notes_on_the_results": {"notes": ["The formation energy is relative to fcc Ca, hcp Mg and ω-Zr (lower in r²SCAN than its usual form).", "Learned potentials relaxed some other structures of this formula and put them higher, and DFT didn't calculate them, so one may still be lower. The nearest is in space group Amm2, and is estimated to lie about 15 meV per atom higher.", "No lower state came from starting with parallel or opposed spins. The first, coarse run had moments, which died in the relaxation."]}, "run_times": {"relaxation_and_ground_state": ["The learned potential PET-MAD, first guess at the structure, which DFT may not use (16 atoms): 12 s on 4 vCPUs (Intel Xeon).", "r²SCAN single point, 4 runs (16 atoms): from 28 s (144 k-points, light settings) to 65 s (144 k-points, spin-polarised, light settings) on 4 vCPUs (Intel Xeon), summing to 3.3 min.", "r²SCAN single point, 4 runs: from 18 s (16 atoms, 700 k-points) to 42 s (32 atoms, 72 k-points, spin-polarised, light settings) on 16 vCPUs (Intel Xeon), summing to 2.1 min.", "r²SCAN relaxation, 2 runs (16 atoms, 144 k-points, spin-polarised, 4 steps): 26 to 41 s each on 16 vCPUs (Intel Xeon).", "r²SCAN single point with band energies (16 atoms, 144 k-points, bands at 74 k-points): 27 s on 16 vCPUs (Intel Xeon).", "Together these used 74 vCPU-minutes."]}}